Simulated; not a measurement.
{"formula": "Hg2TeI", "space_group": "Ima2", "property": "optical response and colour of a metal", "method": {"name": "r²SCAN+rVV10", "program": "dft", "known_error": "In our tests on 21 metals, its reflectance near 633 nm missed the measured one by 4 percentage points in the median, but by 19 to 28 in copper, TiN and AuAl₂, and in an earlier test by 38 in VN."}, "notes": ["The spectrum is that of independent particles, without local fields or spin–orbit coupling. The free electrons' damping isn't calculated, but taken as 0.1 eV. The transitions between bands are smeared by 0.1 eV, and their lifetimes, which would smooth peaks and dips, are left out.", "A reflectance is a flat surface's at normal incidence, and the colour is that of its mirror reflection in daylight. They and ε are means over polarisations. The film is free-standing and has that mean ε, and the sunlight is AM1.5G. The sphere is far smaller than the wavelength, and a value for a range is a mean over photon energy. The dip is the lowest clear local minimum from 390 to 750 nm, and its place is only rough.", "The lowest plasmon is taken as the first energy at which ε₁ rises through zero with an ε₂ under 2, or under 5 if that zero is sharp. The strongest peak of energy loss can lie far higher. Over 8 eV ε₁ often grazes zero, so the plasmon can be many eV wide, and another zero could have counted. Its energy hasn't been tested against measurement."], "caution": "Some of these results are doubtful; see the notes after them.", "structure": {"cell": {"a": 7.046, "b": 6.917, "c": 11.458}, "sites": [["Hg", "4a", 0, 0, 0], ["Hg", "4b", 0.25, 0.1817, 0.2842], ["Te", "4b", 0.25, 0.2098, 0.5392], ["I", "4b", 0.25, 0.7088, 0.2944]], "relaxed_in": "r²SCAN+rVV10", "starting_structure": "a calculated one from the Alexandria database"}, "values": {"unscreened_plasma_energy_of_free_electrons_eV": 3.17, "least_unscreened_plasma_energy_over_polarisations_eV": 0.29, "polarisation_of_plasmon_and_onset": "along c", "lowest_plasmon_eV": 12.51, "interband_onset_eV": null, "reflectance_percent": {"450 nm": 35, "550 nm": 32, "633 nm": 32, "650 nm": 32}, "permittivity_at_633_nm": {"ε1": 6.9, "ε2": 3.8}, "dip_in_reflectance": {"wavelength_nm": 610, "reflectance_percent": 32}, "interband_ε2": {"0.5 eV": 2.5, "0.75 eV": 0.78, "1 eV": 0.77, "1.25 eV": 0.98, "1.5 eV": 1.2, "2 eV": 3.8, "3 eV": 6.8, "5 eV": 6.4}, "colour_CIELAB": {"L*": 63, "a*": 2, "b*": -4, "C*": 4}, "sunlight_absorbed_by_an_opaque_piece_percent": 60, "daylight_through_a_10_nm_film_percent": 61, "width_of_hyperbolic_range_eV": 1.39, "absorption_of_a_small_sphere_in_water_um2_per_um3": {"400 to 700 nm": 15, "700 to 1350 nm": 5.8}, "mean_interband_ε2_from_800_to_2500_nm": 1.0}, "ground_state": {"method": "r²SCAN+rVV10", "program": "dft", "energy_above_hull_meV_per_atom": 94, "magnetic_order": "none"}, "notes_on_the_results": {"notes": ["The free electrons' plasma energy is 3.17 eV (0.3 along a, 0.5 along b and 5.5 along c). The plasmon is given for light polarised along c, where the crystal conducts best. That polarisation's ε₁ first rises through zero at 2.44 eV, but with an ε₂ of 6.1 that is too damped to count as a plasmon. The lowest zero that is sharp, or has little loss, is the plasmon at 12.51 eV.", "Up to 8 eV, the mean ε₂ of the transitions between bands has a local peak of 9.7 at 3.8 eV. For light polarised along c, the ε₂ of the transitions between bands is already over 1 at 0.3 eV, the lowest energy that is looked at, so no onset is given. A clear window, in which it stays under 1 just above the plasmon, is looked for only where the plasmon lies under 5 eV.", "At 633 nm, by axis, ε is 9.7 + 2.1i along a, 12 + 3.5i along b and −0.91 + 5.7i along c. Depending on the polarisation, it reflects 27% along a, 32% along b and 37% along c, a contrast of 10 points.", "Between 0.5 and 5 eV, a small sphere of it in water absorbs with its most prominent peak at 1.65 eV, where its cross-section for each volume is 22 μm² per μm³ and ε is −4.0 + 2.7i for the polarisation that absorbs most. By 5 eV that cross-section has risen further, to 57. The sphere's plasmon needs ε₁ near −3.5 and a small ε₂.", "From 0.3 eV, the lowest energy that is looked at, to 1.69 eV the crystal is hyperbolic: ε₁ is negative for one polarisation and positive for another, and in both larger in size than ε₂. The loss matters least at 0.88 eV, where ε is 8.6 + 0.35i along a, 9.5 + 0.49i along b and −42 + 5.6i along c. Its upper end is set by the negative ε₁, and just beyond it ε is −3.0 + 3.3i along c.", "Its free electrons move almost only along one direction. Such a metal often opens a gap by a Peierls distortion, which needs a larger cell or less symmetry than the relaxation allows."]}, "run_times": {"this_property": ["r²SCAN+rVV10 single point with independent-particle optics (8 atoms, 240 k-points, 120-point k-mesh for the optics, 149 bands, k·p interpolation between the k-points): 3.7 min on 4 vCPUs (Intel Xeon)."]}}